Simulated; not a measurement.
{"formula": "Ba2ZnGe3", "space_group": "P6_3/mmc", "property": "Bader charges", "method": {"name": "r²SCAN, with Bader's analysis of the density", "program": "our DFT code", "known_error": "In our tests on over 100 crystals, our DFT code's and VASP's mean charges of an element differed by 0.01 e in the median, and by about 0.3 e at most, in perchlorates, where our DFT code's match a calculation with all the electrons."}, "notes": ["Sites are numbered by element in the order of the structure's list, and are given only where an element's atoms differ by 0.05 e or more.", "A Bader charge is not an oxidation state: in a salt it's usually smaller, and in an alloy it also counts how the atoms share the space.", "Our own script averages the atoms' charges, and gives any maximum of the density on a bond between two like atoms of a non-metal or metalloid to those atoms.", "Electrons between the atoms, as in an electride, count as an atom's unless the density has a maximum there."], "values": {"mean_charges_e": {"Ba": 1.24, "Zn": -0.08, "Ge": -0.8}, "charges_of_unlike_sites_e": {"Ge1": -1.15, "Ge2": -0.62}, "mean_basin_volumes_Å3": {"Ba": 28.4, "Zn": 20.6, "Ge": 29.7}}, "structure": {"cell": {"a": 4.36, "c": 20.239}, "sites": [["Ba", "4e", 0, 0, 0.1286], ["Zn", "2c", "1/3", "2/3", 0.25], ["Ge", "2d", "1/3", "2/3", 0.75], ["Ge", "4f", "1/3", "2/3", 0.0222]], "relaxed_in": "r²SCAN", "starting_structure": "a calculated one, made by putting other elements into a structure from the Materials Project or the Crystallography Open Database and relaxing it with the learned potential PET-OMat"}, "ground_state": {"method": "r²SCAN", "program": "our DFT code", "energy_above_hull_meV_per_atom": 18, "magnetic_order": "none"}, "run_times": {"this_property": ["Our DFT code, r²SCAN single point with Bader charges (12 atoms, 432 k-points): 40 s on 4 vCPUs (AMD EPYC)."]}}